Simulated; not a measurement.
{"formula": "LiBr", "space_group": "Fm-3m", "property": "the band gap in LAK, TASK, mTASK or HLE17, semilocal stand-ins for a hybrid", "method": {"name": "a meta-GGA made for gaps, starting from the crystal as relaxed in r²SCAN", "program": "VASP 6.6.1", "settings": {"functional": "mTASK"}, "run_in": "mTASK", "in_general": "Each meta-GGA is self-consistent on the ground state's structure and magnetic order, without spin–orbit coupling. In our tests against measured gaps, mean errors for s–p semiconductors and wide-gap insulators were: TASK +0.1 and −0.5 eV, mTASK +0.4 and +0.5, LAK −0.2 and −2.4, HLE17 −0.3 and −1.7, and r²SCAN −0.6 and −2.5. All were low for oxides with empty d shells, and TASK averaged −0.7 in oxides and fluorides. VASP gives the levels, and our own scripts find the band edges. Any check in GPAW calls Libxc through a wrapper of our own for LAK and HLE17, and makes some of its PAW files afresh."}, "structure": {"cell": {"a": 5.481}, "sites": [["Li", "4a", 0, 0, 0], ["Br", "4b", 0.5, 0.5, 0.5]], "relaxed_in": "r²SCAN", "starting_structure": "a measured one from the Crystallography Open Database"}, "values": {"band_gap_in_mTASK_in_eV": 9.14, "excess_of_the_least_direct_gap_over_the_band_gap_in_mTASK_in_eV": 0}, "notes_on_the_results": {"notes": ["Band gap in mTASK, by VASP, on the structure that r²SCAN gave: 9.14 eV, direct, at Γ.", "Band gap in r²SCAN itself, by our DFT code in the ground state: 5.87 eV, direct, at Γ."]}, "run_times": {"this_calculation": ["VASP, mTASK ground state and band-edge search (2 atoms, 6×6×6 k-mesh): 30 s on 16 vCPUs (Intel Xeon)."]}}